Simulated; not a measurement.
{"formula": "Ba2B10O17", "space_group": "P-1", "property": "an insulator's gap by GW with its levels iterated, and r²SCAN's screening held", "method": {"name": "evGW₀, starting from the crystal as relaxed in r²SCAN", "program": "VASP 6.6.1; our DFT code", "as_run": ["evGW₀, by VASP on top of our DFT code's G₀W₀, on the structure that r²SCAN relaxed in our DFT code, without spin–orbit coupling or phonons. The levels in G are iterated, while the orbitals and the screening stay r²SCAN's."], "by_quantity": ["band gap, least direct gap: evGW₀"], "in_general": "The quasiparticle levels are put back into the Green's function until they reproduce themselves, while the orbitals and the screening stay r²SCAN's. That suits s and p semiconductors, and fails where r²SCAN's bands are poor. Spin–orbit coupling and phonons are left out. On nine simple solids it missed measured gaps, with phonons' effect removed, by 0.1 eV on average and 0.4 at worst. Our DFT code calculates the first step and VASP the further cycles. Our own scripts extrapolate the first step in plane waves and k-points, add the cycles' change, and interpolate onto denser bands."}, "notes": ["evGW₀, by VASP on top of our DFT code's G₀W₀, on the structure that r²SCAN relaxed in our DFT code, without spin–orbit coupling or phonons. The levels in G are iterated, while the orbitals and the screening stay r²SCAN's."], "values": {"band_gap_by_evGW₀_in_eV": 9.37, "least_direct_gap_by_evGW₀_in_eV": 9.46}, "structure": {"cell": {"a": 6.732, "b": 9.926, "c": 10.116, "alpha": 76.09, "beta": 82.74, "gamma": 72.88}, "sites": [["Ba", "2i", 0.2279, 0.4775, 0.2097], ["Ba", "2i", 0.2477, 0.0219, 0.278], ["B", "2i", 0.0142, 0.7686, 0.4742], ["B", "2i", 0.1356, 0.2497, 0.9798], ["B", "2i", 0.2164, 0.7069, 0.8839], ["B", "2i", 0.2365, 0.5045, 0.5308], ["B", "2i", 0.247, 0.1071, 0.6979], ["B", "2i", 0.2698, 0.9905, 0.9532], ["B", "2i", 0.2727, 0.7991, 0.6299], ["B", "2i", 0.3008, 0.3894, 0.7828], ["B", "2i", 0.3577, 0.2436, 0.4765], ["B", "2i", 0.5038, 0.729, 0.0108], ["O", "2i", 0.0509, 0.1337, 0.6602], ["O", "2i", 0.0706, 0.6654, 0.9774], ["O", "2i", 0.1343, 0.0976, 0.0087], ["O", "2i", 0.121, 0.6242, 0.4482], ["O", "2i", 0.1603, 0.3117, 0.8327], ["O", "2i", 0.1564, 0.7767, 0.7538], ["O", "2i", 0.1668, 0.2311, 0.4301], ["O", "2i", 0.1674, 0.8293, 0.5153], ["O", "2i", 0.2491, 0.498, 0.6675], ["O", "2i", 0.2949, 0.2629, 0.0552], ["O", "2i", 0.3216, 0.0087, 0.8155], ["O", "2i", 0.3642, 0.8659, 0.0396], ["O", "2i", 0.3462, 0.3953, 0.4693], ["O", "2i", 0.3976, 0.1577, 0.6145], ["O", "2i", 0.4157, 0.6702, 0.9194], ["O", "2i", 0.4742, 0.8022, 0.6258], ["O", "2i", 0.469, 0.374, 0.8519]], "relaxed_in": "r²SCAN", "starting_structure": "a measured one from the Crystallography Open Database"}, "notes_on_the_results": {"notes": ["Band gap by evGW₀: 9.37 eV, indirect, from the zone-boundary point k = (0.5, 0, 0) to Γ. The least direct gap is 9.46 eV, at Γ. Here k is in the reciprocal axes of the conventional cell.", "Between the two edge states r²SCAN gives a gap of 6.47 eV, one step of GW from it gives 9.02 and evGW₀ gives 9.37.", "One step keeps only the share Z of the correction, 0.82 at the top and 0.88 at the bottom, and iterating the levels restores part of the rest.", "Convergence: the first step is our DFT code's, extrapolated in its k-mesh and basis, with a remainder that is fitted to higher cutoffs in small cells. What the cycles add to it is VASP's, on 2 k-points with the screening cut off at 100 eV. The numerical error is about ±0.14 eV, its largest part from the first step's extrapolations."], "on_the_method": {"caveats": ["The numerical error is about ±0.14 eV, its largest part from the first step's extrapolations."], "uncertainty_of_the_calculation": {"band gap": "0.14 eV"}}}, "run_times": {"this_calculation": ["Our DFT code, G₀W₀@r²SCAN quasiparticle energies with their ground state, 3 runs (58 atoms): from 26 s (4 k-points, 1,573 bands, 100 eV screening cutoff) to 1.8 min (2 k-points, 3,165 bands, 165 eV screening cutoff) on 16 vCPUs (AMD EPYC), summing to 2.7 min.", "Our DFT code, G₀W₀@r²SCAN quasiparticle energies with their ground state, 2 runs (58 atoms): 72 s (12 k-points, 1,573 bands, 100 eV screening cutoff) and 3.8 min (2 k-points, 6,111 bands, 260 eV screening cutoff) on 60 vCPUs (AMD EPYC).", "Our DFT code, G₀W₀@r²SCAN quasiparticle energies with their ground state (58 atoms, 2 k-points, 1,573 bands, 100 eV screening cutoff): 60 s on 4 vCPUs (Intel Xeon).", "Our DFT code, r²SCAN single point with band energies (58 atoms, 18 k-points, bands at 5 k-points): 10 s on 16 vCPUs (AMD EPYC)."]}}